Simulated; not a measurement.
{"formula": "Ba2Ti3O8", "space_group": "C2/m", "property": "phonon spectrum", "method": {"name": "harmonic phonons by finite displacements in r²SCAN", "program": "Our DFT code for the forces and phonopy 4.13 for the interpolation, with our own scripts for the force constants and sums", "known_error": "In our tests of r²SCAN, 11 of 136 crystals with a measured structure had an imaginary mode, and in 7 crystals whose lowest mode was at 20i to 73i cm⁻¹, VASP's lay within 9 cm⁻¹ of it."}, "notes": ["The force constants are from frozen waves at 6 distinct wavevectors, on a superlattice that is at least 10 Å across.", "The LO–TO splitting is from Born charges and ε∞ found by perturbation theory in our DFT code with r²SCAN.", "The optical frequencies at Γ are without the shift of the longitudinal modes.", "The zone's boundary is listed only where a wave doubles the cell.", "The dispersion's lines are in the reciprocal axes of the conventional cell, and run from Γ up to the wave that doubles the primitive cell. A point with * is interpolated, which is least sure for the lowest branches, and can make a real mode imaginary. At ζ = 0 the longitudinal modes have their shift for that direction.", "A negative frequency is an imaginary one.", "Wavevectors q are in the reciprocal axes of the conventional cell.", "The remaining notes are on the crystal's structure and ground state.", "In a wide-gap oxide of Ti, V, Nb, Ta, Mo or W, the gap in r²SCAN is typically 0 to 15% below the measured edge of absorption, by our tests."], "caution": "Some of these results are doubtful; see the notes after them.", "values": {"has_imaginary_modes": true, "most_imaginary_frequency_cm-1": -93, "most_imaginary_at": "q = (0, 0, 1/2)", "highest_frequency_cm-1": 730, "optical_frequencies_at_gamma_cm-1": [-74, -60, 86, 104, 108, 114, 117, 139, 153, 184, 188, 250, 273, 287, 290, 293, 321, 342, 349, 364, 367, 400, 418, 419, 422, 461, 499, 514, 516, 532, 565, 573, 601, 628, 666, 692], "highest_longitudinal_frequency_at_gamma_cm-1": 730, "frequencies_at_zone_boundary_cm-1": {"q = (0, 0, 1/2)": [-93, -81, 81, 84, 87, 93, 106, 111, 118, 148, 159, 185, 204, 209, 244, 250, 266, 292, 304, 313, 320, 358, 375, 384, 399, 401, 443, 460, 511, 514, 538, 543, 554, 561, 605, 615, 637, 685, 710], "q = (1, 0, 1/2)": [-87, -76, 65, 75, 79, 89, 92, 106, 107, 162, 166, 188, 202, 206, 243, 245, 269, 293, 296, 319, 319, 360, 376, 378, 396, 400, 450, 459, 505, 513, 519, 539, 539, 571, 610, 622, 637, 699, 703], "q = (1, 0, 0)": [-79, -69, 62, 69, 76, 79, 86, 111, 130, 136, 159, 165, 171, 186, 252, 279, 284, 289, 289, 314, 346, 352, 361, 373, 395, 417, 422, 423, 461, 494, 507, 534, 538, 571, 590, 630, 670, 695, 714], "q = (1/2, 1/2, 0)": [-26, 61, 69, 80, 91, 102, 106, 106, 120, 141, 172, 186, 207, 212, 235, 243, 256, 304, 305, 344, 362, 372, 379, 386, 410, 418, 426, 448, 486, 511, 513, 533, 552, 575, 614, 627, 654, 666, 697], "q = (1/2, 1/2, 1/2)": [32, 55, 71, 74, 96, 97, 108, 113, 130, 174, 196, 207, 209, 223, 256, 268, 283, 285, 293, 293, 322, 350, 362, 367, 390, 394, 434, 445, 490, 509, 539, 541, 544, 564, 607, 610, 656, 695, 701]}, "dispersion_cm-1": {"(ζ, 0, 0)": {"ζ = 0": [-74, -60, 0, 0, 0, 87, 104, 108, 114, 117, 139, 184, 187, 220, 250, 273, 287, 292, 293, 327, 342, 349, 364, 367, 406, 418, 419, 423, 462, 499, 516, 517, 532, 573, 587, 628, 666, 692, 716], "ζ = 1/2*": [-81, -64, 44, 44, 80, 89, 97, 100, 113, 119, 138, 179, 186, 206, 251, 274, 287, 290, 291, 319, 347, 348, 363, 369, 402, 415, 422, 423, 461, 497, 511, 525, 535, 576, 586, 629, 669, 693, 715], "ζ = 7/12*": [-82, -65, 49, 50, 79, 94, 97, 102, 114, 121, 138, 177, 186, 201, 251, 275, 287, 290, 290, 318, 347, 348, 362, 370, 401, 415, 423, 423, 461, 496, 510, 527, 536, 575, 586, 629, 669, 694, 715], "ζ = 1": [-79, -69, 62, 69, 76, 79, 86, 111, 130, 136, 159, 165, 171, 186, 252, 279, 284, 289, 289, 314, 346, 352, 361, 373, 395, 417, 422, 423, 461, 494, 507, 534, 538, 571, 590, 630, 670, 695, 714]}, "(0, ζ, 0)": {"ζ = 0": [-60, 0, 0, 0, 86, 98, 104, 108, 114, 139, 153, 184, 188, 196, 250, 274, 290, 293, 321, 342, 349, 364, 367, 400, 402, 418, 423, 461, 487, 514, 516, 532, 565, 573, 601, 617, 666, 686, 692], "ζ = 1/2*": [-31, 60, 71, 82, 87, 102, 103, 114, 116, 144, 171, 187, 205, 213, 235, 243, 257, 303, 307, 343, 362, 367, 382, 386, 410, 416, 427, 448, 486, 511, 515, 534, 551, 575, 618, 620, 653, 668, 698], "ζ = 1": [-79, -69, 62, 69, 76, 79, 86, 111, 130, 136, 159, 165, 171, 186, 252, 279, 284, 289, 289, 314, 346, 352, 361, 373, 395, 417, 422, 423, 461, 494, 507, 534, 538, 571, 590, 630, 670, 695, 714]}, "(0, 0, ζ)": {"ζ = 0": [-74, -60, 0, 0, 0, 90, 104, 108, 114, 117, 143, 154, 184, 250, 273, 287, 290, 293, 315, 342, 349, 364, 367, 376, 418, 419, 423, 433, 484, 499, 516, 532, 555, 573, 600, 628, 666, 692, 724], "ζ = 1/4*": [-85, -73, 55, 67, 79, 92, 103, 112, 128, 137, 151, 167, 194, 205, 240, 266, 292, 301, 316, 321, 333, 364, 370, 388, 393, 409, 441, 443, 486, 510, 532, 532, 553, 578, 587, 635, 658, 689, 714], "ζ = 1/2": [-93, -81, 81, 84, 87, 93, 106, 111, 118, 148, 159, 185, 204, 209, 244, 250, 266, 292, 304, 313, 320, 358, 375, 384, 399, 401, 443, 460, 511, 514, 538, 543, 554, 561, 605, 615, 637, 685, 710]}}, "density_of_states": {"bin_width_cm-1": 40, "percent_of_modes": [1, 6, 11, 6, 5, 6, 6, 8, 5, 9, 5, 4, 6, 6, 4, 3, 3, 4, 0], "percent_imaginary": 2.6}, "mean_frequency_cm-1": null, "zero_point_energy_meV_per_atom": null, "vibrational_entropy_J_per_K_mol_atoms": null, "isochoric_heat_capacity_J_per_K_mol_atoms": null}, "structure": {"cell": {"a": 12.451, "b": 6.184, "c": 5.179, "beta": 109.71}, "sites": [["Ba", "4i", 0.2776, 0, 0.8266], ["Ti", "2a", 0, 0, 0], ["Ti", "4h", 0, 0.264, 0.5], ["O", "4i", 0.09, 0, 0.3957], ["O", "4i", 0.4026, 0, 0.5192], ["O", "8j", 0.0881, 0.2157, 0.8802]], "relaxed_in": "r²SCAN", "starting_structure": "a calculated one from the Alexandria database"}, "ground_state": {"method": "r²SCAN", "program": "our DFT code", "energy_above_hull_meV_per_atom": 77, "magnetic_order": "none"}, "notes_on_the_results": {"notes": ["There are imaginary modes at 5 of the 6 wavevectors that were calculated. The lowest calculated mode is 93i cm⁻¹ at q = (0, 0, 1/2). It has 67% of its kinetic energy on Ti and 31% on O. O moves furthest. So the crystal would distort at 0 K, unless zero-point motion prevents it. Heat can make such a structure stable, which harmonic phonons can't show.", "The sums over the modes don't count as values, since they need every mode to be real. With every imaginary mode, which is 2.6% of all, taken as a real one of the same size, the sums over the zone give a mean frequency of 332 cm⁻¹, a zero-point energy of 61.8 meV per atom, and at 298 K an entropy of 22.3 and a heat capacity of 19.6 J/(K·mol of atoms)."]}, "run_times": {"this_property": ["Our DFT code, r²SCAN single point, 27 runs (13 atoms, 96 k-points): 20 to 36 s each on 4 vCPUs (AMD EPYC), summing to 12 min.", "Our DFT code, r²SCAN single point, 79 runs (26 atoms, 48 k-points): 12 to 30 s each on 16 vCPUs (AMD EPYC), summing to 26 min.", "Our DFT code, r²SCAN DFPT permittivity and Born charges with their ground state (13 atoms, 48 k-points, further k-points of its own for the field's response): 13 s on 16 vCPUs (AMD EPYC).", "phonopy, phonon spectrum and thermal properties from given force constants (13 atoms): 7 s on 4 vCPUs (AMD EPYC).", "phonopy, phonon density of states from given force constants (13 atoms): 5 s on 4 vCPUs (AMD EPYC).", "phonopy, phonon dispersion from given force constants (13 atoms): 3 s on 4 vCPUs (AMD EPYC).", "Together these used 7.8 vCPU-hours."]}}